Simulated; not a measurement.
{"title": "SiCl₄ leaving (*Si)SiCl₃, with a neighbour's Cl, on Si₀.₅Ge₀.₅(100)-(2×1), with one Cl on each dimer atom (after 2 Cl₂), at site 6", "sort": "elimination of a saturated product", "process": "chemical etching, by neutral molecules or atoms in a vacuum, with no ions, light or solvent", "equation": "(*Si)SiCl₃ + *Ge–Cl → *Si–*Ge + SiCl₄(g), where the two that stay were already bonded before the step", "notation": "A star marks an atom that is bound to the rest of the solid, a dot a dangling bond, and (g) one molecule or atom in the gas.", "surface": "Si₀.₅Ge₀.₅(100)-(2×1), with one Cl on each dimer atom. The surface had already been through (*GeCl)(*Si)₂SiCl + Cl₂(g) → (*Si)₂SiCl₂ + *GeCl₂. Then came (*Si)₂SiCl₂ + Cl₂(g) → (*Si)SiCl₃ + *SiCl. Each earlier step gave the lowest such product that a search found, whatever its barrier.", "series": [{"series": "A surface atom takes a neighbour's end group (the atom's end groups: Cl₃; the atom's bonds to the solid: 1; the earlier steps: 2 × Cl₂; the group that moves: Cl)", "what_changes": "the surface and its site", "here": "Si₀.₅Ge₀.₅(100)-(2×1), with one Cl on each dimer atom; site 6; (*Si)SiCl₃"}, {"series": "A surface atom takes a neighbour's end group (the surface: Si₀.₅Ge₀.₅(100)-(2×1), with one X on each dimer atom; the site: atom 55, (*Si)SiX₃; the atom's end groups: X₃; the atom's bonds to the solid: 1; the earlier steps: 2 × X₂; the group that moves: X)", "what_changes": "the halogen X", "here": "Cl"}], "method": {"slab": "The slab was cut from the bulk crystal, with 7 atomic layers and an H-capped back. The lowest 2 layers and their H are held. For this record DFT relaxed all but the 32 held atoms of the slab's 84 (Ge₂₈Si₂₈H₁₆Cl₁₂), in a periodic cell of 11.07 by 11.07 Å at 90° (1.22 nm²) that is 30 Å high. The cell's sides and the held atoms' places were set beforehand, with our DFT code, another plane-wave PAW code.", "dft": "Plane-wave PAW DFT in VASP 6.6.1, with a cutoff of 500 eV, a 2×2 mesh of k-points shifted from Γ by 0.5 and 0.5 of a step, Gaussian smearing of 0.01 eV and a dipole correction. Each gas is one molecule in a box, at the same cutoff. The PAW datasets are VASP's Cl_h, Ge_GW, Ge_d, H_GW and Si, whose projectors are applied in real space on slabs. Of an element's two, the one with the d shell as valence is for its atoms in the bonds that the search named, those that leave, those bound to N, O or F before the step, and a gas's. Structures were converged on r²SCAN+rVV10's own forces, to 0.03 eV/Å unless a doubt says otherwise, by our optimiser, in which a learned potential only chooses the next point. Each energy is then a single point from a fresh start, with its total moment held at a whole number. Where a closed shell on a slab had orbitals that polarise easily, or a narrow gap, a start with opposed moments was tried too, and a triplet if that won, if the gap was narrow or, in r²SCAN+rVV10, if one atom had filled and empty levels close together. A molecule with a small gap was tried at other total moments. Other methods began from r²SCAN+rVV10's moments, and on a slab kept an open shell's total. The lowest state is given, and that search can miss a lower one. The values in HSE06-D3(BJ), rev-vdW-DF2 and RPBE are such single points on r²SCAN+rVV10's structures, and not those methods' own minima or saddles. RPBE has no dispersion term, so can put a state that dispersion binds, as it does a large adsorbed molecule, far too high. Short launches in RPBE start each run, seed its spins, and print the charges of r²SCAN+rVV10's orbitals, which they then hold still. Their energies and forces, of which VASP can warn, aren't used. HSE06's exact exchange is on VASP's coarser grid (PRECFOCK = Fast), which by an estimate puts about 1% of such cases off by 0.02 to 0.05 eV, or over 10% of a small value.", "search": "Paths were searched with the potential PET-MAD (PET-MAD-S 1.6, learned from r²SCAN without spin), with D3(BJ) added. From 3 choices of reacting atoms it relaxed 96 poses with the bonds half made, tried to climb from 3 of them to saddles, and drove the bonds from 10 other starts, and found 12 paths, repeats included. 5 of the lowest paths were then tried in DFT. The record gives the lowest, preferring those without side reactions. Each saddle has a negative curvature in DFT, and was followed down on both sides. A lower path, or another reaction altogether, may exist. Beside those counts, a second search from 23 new starts, with another learned potential, offered DFT two further paths. The lowest product was also sought by a second search, from new starts.", "clusters": "A value “on a cluster” is the slab's in HSE06-D3(BJ), plus the named method's less HSE06-D3(BJ)'s on H12Cl4Ge4Si4, which is cut from each structure around the reacting atoms, with H on its 12 cut bonds. A gas is its own cluster. Those runs are PySCF's, all-electron and scalar-relativistic (X2C), with density fitting and no counterpoise correction. The functionals are in x2c-TZVPPall with added diffuse functions, and the VV10 and rVV10 terms are evaluated on densities that were converged without them. Whatever the cluster leaves out, such as most of a molecule's binding by dispersion, stays the hybrid's. As a test of the cut, the change from r²SCAN+rVV10 to HSE06-D3(BJ) in the reaction energy differs by 0.09 eV between cluster and slab, or 10% of that value. In six steps of deposition, ωB97M-V's values on a cluster lay a mean 0.07 eV (6%) from its values on the whole slab in our DFT code, mostly binding more, and 0.19 eV (25%) for one adsorption.", "zero_point_terms": "They are harmonic, from the vibrations of 11 atoms at and around the reacting bonds, with all the others held. DFT's are from central differences of 0.03 Å, which soften the turning of an X–H, so that a free H₂'s or HF's reads up to about 200i cm⁻¹. "}, "known_errors": ["Against seven measured activation energies of eliminations from silanes, halodisilanes and germanes in the gas, r²SCAN+rVV10 with zero-point terms was off by 0.18 eV on average (8%), and missed our mark on the changes between like reactions (0.28 eV off, or about 100% of their mean size). On those molecules ωB97M-V (7%) and CCSD(T) (5%) met our marks. Taking SiF₂, SiCl₂, GeCl₂ or GeBr₂ out of a whole dimer on a perfect (100) terrace needed about twice the energy that their measured desorption temperatures imply (2.1 eV or 93% more, for an assumed prefactor of 10¹⁴ per second), which missed our mark, so a real face probably loses them by another route. These checks, and any counts of repeated searches, are from calculations in our DFT code, another code. The quickest 26 of 28 steps that were searched afresh in both codes had the same sort of outcome, though in one a search found only a part of the path. Their r²SCAN+rVV10 barriers and other energies differed by a mean 0.018 eV (under 2%), and by at most 0.05 eV but for two reaction energies (0.13 and 0.28 eV), whose searches probably found different products. The other 2 weren't compared.", "In a random 44 steps with a whole barrier, a harder search from another seed moved that by a mean 0.04 eV (3%), and lowered no highest saddle by over 0.05 eV, but in two it found only a barrier 0.3 or 0.5 eV (5 or 48%) higher. Of eight with a partial or stray path, it lowered one by 1.05 eV (75% of those barriers' mean). Of 11 with no barrier, it gave a saddle in one. ", "Energies are electronic ones, extrapolated to no smearing, with no zero-point, thermal or entropy terms and no spin–orbit coupling. They hold for this slab and coverage, and the slab's size wasn't varied for this case.", "A surface that earlier steps prepared may not be in its lowest form. ", "The earlier steps leave the group in a pit, where its neighbours' new atoms can press on it, and its leaving relieves that strain. "], "doubts": ["The alloy is one random arrangement, with each layer half Ge and every dimer Si–Ge, whereas Ge gathers at a real face.", "Some of these results are doubtful; see the notes after them."], "reacting_bonds": {"mechanism_searched": "The reacting Si atom takes Cl from a nearby atom, and leaves. The two atoms that lose a bond are free to join.", "site_and_mechanism": "from a nearby atom", "bonds_to_form": ["Si55–Cl74"], "bonds_to_break": ["Ge50–Cl74", "Si55–Si47"], "pairs_that_the_search_drew_together": ["Ge50–Si47"]}, "outcome": "Two saddles were found on the path.", "values": [{"quantity": "barrier", "definition": "The energy of saddle 1 less that of the surface before the step. It's the path's largest rise from a minimum to a later saddle.", "eV": {"r²SCAN+rVV10": 0.66, "HSE06-D3(BJ)": 0.71, "rev-vdW-DF2": 0.6, "RPBE": 0.07, "ωB97M-V on a cluster": null}, "agreement": "The slab's 3 methods with dispersion span 0.11 eV, or 17% of r²SCAN+rVV10's value.", "zero_point_term_to_add_eV": {"r²SCAN+rVV10": -0.04}}, {"quantity": "reverse barrier", "definition": "The energy of saddle 1 less that of the path's end. It's the largest such rise on the way back from the path's end.", "eV": {"r²SCAN+rVV10": 1.35, "HSE06-D3(BJ)": 1.33, "rev-vdW-DF2": 1.24, "RPBE": 1.95, "ωB97M-V on a cluster": null}, "agreement": "The slab's 3 methods with dispersion span 0.11 eV, or 8% of r²SCAN+rVV10's value.", "zero_point_term_to_add_eV": {"r²SCAN+rVV10": -0.02}}, {"quantity": "reaction energy", "definition": "The energy of the products apart less that of the surface before the step. It's negative where the step releases energy. The surface after is the lowest of 2 relaxed forms.", "eV": {"r²SCAN+rVV10": -0.92, "HSE06-D3(BJ)": -0.71, "rev-vdW-DF2": -0.94, "RPBE": -3.08, "ωB97M-V on a cluster": -0.84}, "agreement": "The slab's 3 methods with dispersion agree on the sign, and span 0.23 eV, or 25% of r²SCAN+rVV10's value. RPBE, without dispersion, has the same sign as r²SCAN+rVV10.", "zero_point_term_to_add_eV": {"r²SCAN+rVV10": -0.04}}, {"quantity": "reaction energy before anything leaves", "definition": "The energy of the path's end less that of the surface before the step.", "eV": {"r²SCAN+rVV10": -0.69, "HSE06-D3(BJ)": -0.62, "rev-vdW-DF2": -0.63, "RPBE": -1.88, "ωB97M-V on a cluster": -0.7}, "agreement": "The slab's 3 methods with dispersion agree on the sign, and span 0.07 eV, or 10% of r²SCAN+rVV10's value. RPBE, without dispersion, has the same sign as r²SCAN+rVV10.", "zero_point_term_to_add_eV": {"r²SCAN+rVV10": -0.02}}, {"quantity": "desorption energy of what leaves", "definition": "The energy of the products apart less that of the path's end. It includes the surface's relaxation afterwards, and no barrier to it was searched for.", "eV": {"r²SCAN+rVV10": -0.23, "HSE06-D3(BJ)": -0.09, "rev-vdW-DF2": -0.31, "RPBE": -1.2, "ωB97M-V on a cluster": -0.14}, "agreement": "The slab's 3 methods with dispersion agree on the sign, and span 0.22 eV, or 96% of r²SCAN+rVV10's value. RPBE, without dispersion, has the same sign as r²SCAN+rVV10.", "zero_point_term_to_add_eV": {"r²SCAN+rVV10": -0.02}}], "rate_constants": {"about": "log₁₀ of rates in s⁻¹ over one saddle at one site, by harmonic transition-state theory. Each takes its method's energies, and r²SCAN+rVV10's quantum vibrations of the atoms that the zero-point terms cover, with those under 50 cm⁻¹ raised to that. The spread is that of the methods with dispersion. It isn't the whole error, since tunnelling, other paths, anharmonic motion and the other atoms' entropy are left out. None is given where a barrier is too low for the theory, or from a molecule that the method binds by under 3kT. They haven't been checked against measurements, and aren't rates of growth or etching.", "tables": [{"of": "From the surface before the step over saddle 1.", "rates": [{"celsius": 25, "log10_per_second": {"r²SCAN+rVV10": 2.8, "HSE06-D3(BJ)": 1.9, "rev-vdW-DF2": 3.7, "RPBE": null}, "spread_in_decades": 1.8}, {"celsius": 250, "log10_per_second": {"r²SCAN+rVV10": 7.5, "HSE06-D3(BJ)": 7.0, "rev-vdW-DF2": 8.1, "RPBE": null}, "spread_in_decades": 1.1}, {"celsius": 600, "log10_per_second": {"r²SCAN+rVV10": 10.1, "HSE06-D3(BJ)": 9.8, "rev-vdW-DF2": 10.4, "RPBE": null}, "spread_in_decades": 0.6}]}]}, "notes": ["A separate search over sites and conformers found no product of this equation alone that lies more than 0.05 eV below this path's.", "ωB97M-V on a cluster gave no energy for saddle 1 and saddle 2. A closed shell or a doublet on the cluster can't stand for the slab's spin."], "states": {"about": "All of these are r²SCAN+rVV10's, unless a key names another method. An atom's number is its place in the cell, and a bonded neighbour is any atom within about 1.3 times the sum of the covalent radii, which at a saddle can be a mere contact. Energies count from the surface before the step, with any arriving gas far away. An imaginary wavenumber is from DFT's curvature along a direction that the optimiser's model gave, so its size is roughly a lower limit. An atom's moment is that within its Voronoi cell. A slab's gap and edges are those of the whole thin slab at its k-points, surface states and underside included, so they aren't the material's own. Those points omit Γ, so they can overstate even the slab's gap, and serve only to compare states. Where a molecule has no bound empty level, its LUMO is a state of its box. The dipole is the whole cell's, and is positive where its positive end is on top. Bader's charges are left out where their basins were doubtful, and on a slab with covalent bonds between like atoms, where their signs can mislead. Hirshfeld's are on another scale, and are usually several times smaller. ", "in_order": [{"state": "the surface before the step", "is": "a minimum", "energy_eV": 0.0, "lengths_Å": {"Si55–Cl74": 3.73, "Ge50–Cl74": 2.18, "Si55–Si47": 2.46, "Ge50–Si47": 2.42}, "bonded_neighbours_Å": {"Si47": "Ge50 2.42, Ge38 2.47, Ge39 2.49, Si55 2.46", "Ge50": "Cl74 2.18, Si42 2.36, Si47 2.42, Si53 2.45", "Si55": "Cl81 2.05, Cl79 2.05, Cl83 2.06, Si47 2.46", "Cl74": "Ge50 2.18"}, "hirshfeld_charges_e": {"Si47": 0.02, "Ge50": 0.08, "Si55": 0.24, "Cl74": -0.12}, "gap_eV": {"r²SCAN+rVV10": 1.63, "HSE06-D3(BJ)": 2.05}, "band_edges_from_the_vacuum_eV": {"r²SCAN+rVV10": {"highest_filled": -6.35, "lowest_empty": -4.72}, "HSE06-D3(BJ)": {"highest_filled": -6.64, "lowest_empty": -4.6}}, "dipole_e_Å": -0.93}, {"state": "the path's start", "is": "a minimum", "energy_eV": 0.0, "lengths_Å": {"Si55–Cl74": 3.73, "Ge50–Cl74": 2.18, "Si55–Si47": 2.46, "Ge50–Si47": 2.42}}, {"state": "saddle 1", "is": "a saddle", "energy_eV": 0.66, "lengths_Å": {"Si55–Cl74": 3.24, "Ge50–Cl74": 2.17, "Si55–Si47": 3.46, "Ge50–Si47": 2.37}, "angles_deg": {"Ge50–Cl74–Si55": 90, "Si47–Si55–Cl74": 68}, "bonded_neighbours_Å": {"Si47": "Ge50 2.37, Ge39 2.46, Ge38 2.47", "Ge50": "Cl74 2.17, Si42 2.36, Si47 2.37, Si53 2.46", "Si55": "Cl83 2.04, Cl79 2.05, Cl81 2.05", "Cl74": "Ge50 2.17"}, "hirshfeld_charges_e": {"Si47": 0.03, "Ge50": 0.07, "Si55": 0.26, "Cl74": -0.11}, "moments_muB": {"cell": 0.0, "Si55": 0.35, "Si47": -0.3}, "gap_eV": {"r²SCAN+rVV10": 1.05, "HSE06-D3(BJ)": 1.39}, "dipole_e_Å": -0.95}, {"state": "intermediate 1", "is": "a minimum", "energy_eV": 0.32, "lengths_Å": {"Si55–Cl74": 3.33, "Ge50–Cl74": 2.17, "Si55–Si47": 5.0, "Ge50–Si47": 2.37}}, {"state": "saddle 2", "is": "a saddle", "energy_eV": 0.51, "lengths_Å": {"Si55–Cl74": 2.7, "Ge50–Cl74": 2.24, "Si55–Si47": 4.95, "Ge50–Si47": 2.36}, "angles_deg": {"Ge50–Cl74–Si55": 126, "Si47–Si55–Cl74": 49}, "bonded_neighbours_Å": {"Si47": "Ge50 2.36, Ge38 2.37, Ge39 2.39", "Ge50": "Cl74 2.24, Si47 2.36, Si42 2.39, Si53 2.44", "Si55": "Cl79 2.03, Cl83 2.04, Cl81 2.04, Cl74 2.70", "Cl74": "Ge50 2.24, Si55 2.70"}, "hirshfeld_charges_e": {"Si47": -0.01, "Ge50": 0.08, "Si55": 0.3, "Cl74": -0.08}, "moments_muB": {"cell": 0.0, "Si55": 0.41, "Si47": -0.41}, "gap_eV": {"r²SCAN+rVV10": 0.38, "HSE06-D3(BJ)": 0.55}, "dipole_e_Å": -0.79}, {"state": "the path's end", "is": "a minimum", "energy_eV": -0.69, "lengths_Å": {"Si55–Cl74": 2.04, "Ge50–Cl74": 3.15, "Si55–Si47": 5.17, "Ge50–Si47": 2.3}, "bonded_neighbours_Å": {"Si47": "Ge50 2.30, Ge39 2.41, Ge38 2.42", "Ge50": "Si47 2.30, Si42 2.36, Si53 2.44", "Si55": "Cl81 2.01, Cl79 2.01, Cl83 2.02, Cl74 2.04", "Cl74": "Si55 2.04"}, "hirshfeld_charges_e": {"Si47": -0.04, "Ge50": 0.05, "Si55": 0.34, "Cl74": -0.05}, "gap_eV": {"r²SCAN+rVV10": 1.06, "HSE06-D3(BJ)": 1.41}, "dipole_e_Å": -0.61}, {"state": "the surface after the step", "is": "a minimum", "lengths_Å": {"Ge50–Si47": 2.38}, "bonded_neighbours_Å": {"Si47": "Ge38 2.35, Ge50 2.38, Ge39 2.39", "Ge50": "Si47 2.38, Si42 2.50, Si53 2.51"}, "hirshfeld_charges_e": {"Si47": 0.09, "Ge50": -0.02}, "gap_eV": {"r²SCAN+rVV10": 1.29, "HSE06-D3(BJ)": 1.69}, "band_edges_from_the_vacuum_eV": {"r²SCAN+rVV10": {"highest_filled": -6.28, "lowest_empty": -4.99}, "HSE06-D3(BJ)": {"highest_filled": -6.56, "lowest_empty": -4.87}}, "dipole_e_Å": -0.9}, {"state": "the leaving gas", "is": "a molecule of SiCl₄", "lengths_Å": {"Si55–Cl74": 2.02}, "bonded_neighbours_Å": {"Si55": "Cl74 2.02, Cl83 2.02, Cl79 2.02, Cl81 2.02", "Cl74": "Si55 2.02"}, "hirshfeld_charges_e": {"Si55": 0.34, "Cl74": -0.09}, "homo_lumo_gap_eV": {"r²SCAN+rVV10": 7.12, "HSE06-D3(BJ)": 7.91}}]}, "structures": {"about": "Positions in Å of the reacting groups and the atoms that hold them, with the vacuum along +z. The minima and saddles are r²SCAN+rVV10's. The slab is periodic in its plane, so two bonded atoms may be printed a cell apart.", "the path's start": "Ge38 11.02 8.40 12.63; Ge39 8.41 10.98 12.81; Si42 6.90 6.74 13.84; Si47 9.70 9.54 14.38; Ge50 8.71 7.47 15.16; Si53 10.56 5.87 15.14; Si55 10.10 10.12 16.73; Cl74 7.76 7.24 17.11; Cl79 10.71 8.39 17.65; Cl81 10.90 11.55 17.97; Cl83 8.09 10.48 17.00", "saddle 1": "Ge38 11.00 8.44 12.62; Ge39 8.39 10.97 12.71; Si42 6.91 6.72 13.84; Si47 9.63 9.60 14.32; Ge50 8.71 7.56 15.11; Si53 10.53 5.92 15.19; Si55 9.89 10.18 17.73; Cl74 7.76 7.84 17.05; Cl79 10.77 8.46 18.41; Cl81 11.13 11.72 18.24; Cl83 8.22 10.56 18.83", "saddle 2": "Ge38 11.04 8.34 12.43; Ge39 8.37 10.99 12.61; Si42 6.96 6.82 13.91; Si47 9.80 9.64 13.97; Ge50 8.86 7.75 15.02; Si53 10.56 6.00 15.16; Si55 9.49 9.72 18.92; Cl74 8.17 8.22 17.10; Cl79 10.59 8.23 19.74; Cl81 10.61 11.42 18.81; Cl83 7.81 10.07 20.02", "the path's end": "Ge38 11.03 8.31 12.46; Ge39 8.41 10.97 12.62; Si42 6.93 6.84 13.92; Si47 9.96 9.79 14.04; Ge50 8.96 7.81 14.65; Si53 10.56 6.03 15.11; Si55 8.76 9.12 19.02; Cl74 7.87 7.95 17.61; Cl79 10.11 8.02 20.04; Cl81 9.67 10.67 18.11; Cl83 7.32 9.79 20.27"}, "notes_on_the_results": {"doubts": ["The layer is crowded, with a Cl of the reacting atom 3.09 Å from another atom's, and the energies include that strain or its relief.", "The products apart lie below the path's end, so the surface or the molecule has rearranged, and the desorption energy is no plain binding energy."]}, "run_times": ["search for the lowest product with the learned potential PET-MAD and D3(BJ), 3 runs (82 to 84 atoms): 162 to 228 s each on 16 vCPUs (AMD EPYC).", "relaxations with the learned potential PET-MAD and D3(BJ) (84 atoms): 275 s on 8 vCPUs (AMD EPYC).", "search for the step's paths with the learned potential PET-MAD and D3(BJ) (84 atoms): 632 s on 16 vCPUs (AMD EPYC).", "starts for a second search with the learned potential PET-MAD and D3(BJ) (84 atoms): 317 s on 8 vCPUs (AMD EPYC).", "searches for saddles and their ends with a learned potential, and not DFT (84 atoms): 44 s on one shared H100.", "single points on a second search's paths with the learned potential PET-MAD and D3(BJ) (84 atoms): 75 s on 4 vCPUs (Intel Xeon).", "first guesses at the step's saddles with the learned potential PET-MAD and D3(BJ) (84 atoms): 312 s on 16 vCPUs (AMD EPYC).", "relaxations with a learned potential, and not DFT (79 atoms): 9 s on one shared H100.", "checks of the proposed structures with the learned potential PET-MAD and D3(BJ) (84 atoms): 42 s on 8 vCPUs (Intel Xeon).", "single points of a molecule or a capped cluster in HSE06-D3(BJ), ωB97M-V, r²SCAN+rVV10, in a triple-zeta basis, in PySCF, 3 runs (19 to 24 atoms): 200 to 500 s each on 16 vCPUs (AMD EPYC).", "single points of a molecule or a capped cluster in HSE06-D3(BJ), ωB97M-V, r²SCAN+rVV10, in a triple-zeta basis, in PySCF (5 atoms): 37 s on 8 vCPUs (AMD EPYC)."]}